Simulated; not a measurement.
{"step": "Ir(MeCp)(chd)* → Ir(MeCp)* + chd*", "covered_by": "CO*, 14 in the cell, or 7.7 a nm²", "abbreviations": {"MeCp": "methylcyclopentadienyl, C6H7", "chd": "1,3-cyclohexadiene, C6H8"}, "face": "Ir(211)", "about": "Part of a network of reactions for the thermal atomic layer deposition of Ir on itself. The slab was cut from the crystal at rev-vdW-DF2's lattice (a = 3.859 Å), and is 8.5 Å thick, with its lowest 50% of atoms held. It has (111) terraces three atoms wide, between (100) steps. In rev-vdW-DF2's tests of this slab with Cl, CO and an adatom, a finer k-mesh than the energies' moved an energy of adsorption by up to 0.008 eV (0.4%), a wider cell (where the site was the same) by 0.009 eV (0.5%), and more held layers by 0.02 eV (1.2%), where the percentages are of those energies' mean size.", "method": "Plane-wave PAW DFT in our DFT code. rev-vdW-DF2 made the structures and vibrations, from starts that learned potentials proposed, and r²SCAN+rVV10, optB88-vdW and RPBE are single points on those structures. optB88-vdW is close kin to rev-vdW-DF2, so their agreement shows little. RPBE has no dispersion, so it binds large fragments too weakly, to the slab and to each other. A star marks what is adsorbed. Energies are electronic, with no zero-point energy unless they say so. PET-MAD ran with D3 dispersion. The slab is Ir120, with its lowest 60 atoms held, in a cell of 1.82 nm² by 27.5 Å, with a dipole correction. Its k-mesh is 2×2 shifted for structures and 2×2 shifted for energies, which are extrapolated from a Gaussian smearing of 0.2 eV. Each energy had a search for lower electronic states. rev-vdW-DF2's also tested for a magnet, and the other methods have spin only where it found one. In a bond or a structure the slab's atoms are marked (s) and the layer's (l), and z is from the slab's highest atom under the layer alone. Atoms count as bonded within 1.22 times the sum of their covalent radii plus 0.1 Å, and hollows of different stacking aren't told apart. Wavenumbers are with the slab held still, so by the reduced mass the stretch of a bond to one of its atoms is too low, by up to about half where that atom is much the lighter. The layer is held still too, so the stretch of a heavy atom's bond to one of its light atoms can be several times too low. The layer's copies are spectators, and whatever the equation names is added to them. Every structure has that same count, which stay whole on the slab but are arranged anew, and its energy is taken against the layer alone, as its own search arranged it, which needn't be the lowest way. What is added can squeeze the spectators into the rest of a small cell, which can cost more than on a wide face at this coverage. Only a metal atom that is added, bare or in a complex, may bond to spectators, and not if one of its ligands is their like. Any other bond to one counts as another species, and so as another step. Whether such a layer would form, or last at a process's temperature, isn't tested here. Each reactant and product is at its lowest found, in a cell of its own with the whole layer. But Ir(MeCp)(chd)* was sought by landing the free molecule, so a lower form may lie behind a barrier. A path may pass through such a form, and the values still count from the given one.", "the_layer_alone_in_rev-vdW-DF2": {"copies_by_their_bonds": {"C to 1 Ir": 14}}, "search": "The learned potential PET-MAD began 32 scans, tried tops in 112 further arrangements of the spectators, and refined the lowest. DFT tried 2 of its lowest paths, and a lower one may exist. Moves between sites, of the spectators too, are taken to be faster than the step.", "known_errors": ["Against 15 barriers of small molecules on Ru, Rh, Ir and NiAl, derived from measurements (three are those of functionals that match molecular beams, one of them RPBE), the mean absolute error was 0.41 eV (46% of the mean size) in rev-vdW-DF2, 0.50 (55%) in r²SCAN+rVV10, 0.35 (39%) in optB88-vdW and 0.16 (18%) in RPBE. On average rev-vdW-DF2 put the 7 from the gas 0.56 eV (77%) too low, the 5 splittings on the surface 0.29 eV (31%) too low and the 3 recombinations 0.28 eV (22%) too high. In rev-vdW-DF2, 29 differences between them of over 0.2 eV (0.87 on average) were 58% off, and 86% had the right sign. So rev-vdW-DF2 missed our pass mark (0.2 eV and 25%, with differences under 50% off and 85% right in sign). RPBE met it. Trends between faces are barely tested. No measured case had a halogen, a precursor or a large ligand, or was on Mo or a silicide.", "In all 26 whole reactions that were checked against tabulated enthalpies (of metal halides, carbonyls and RuO₄), all four methods put the way from the gaseous precursor to the film too far uphill, by a mean 1.6 to 1.9 eV a molecule (47% to 57% of the mean size). Their spread doesn't show this error, and how it's shared among the steps is unknown.", "That check is of clean faces. Among spectators only two values were checked, water's binding among O on Ru and CO's barrier to burning among O on Rh (with 0.44 of a layer, against the measured 0.5), and the mean absolute error was 0.18 eV (20% of the mean size) in rev-vdW-DF2, 0.33 (37%) in r²SCAN+rVV10, 0.18 (21%) in optB88-vdW and 0.27 (30%) in RPBE. These are too few for a pass.", "A lower arrangement may exist. A fragment that is no step's reactant has seldom had such a start.", "Of 161 random states and tops on covered faces, a search twice as long from another seed found one lower by over 0.1 eV for 29 (18%), by 1.12 eV at most, and only a higher one for 25. It found one for 1 of the 2 that had none.", "In 14 random cases with no spin in the narrower cells, VASP's r²SCAN+rVV10 gave the saddles' heights over their two ends within 0.008 eV of this program's on average (1.0% of their mean size), and 0.04 eV at worst."], "outcome": "The top is a saddle that was converged on DFT's forces, with a negative curvature along its mode. DFT relaxations from its two sides gave the structures before and after it. Those could stop at 0.05 eV/Å, so either may be a shelf and no true minimum. It's the highest point of a path of several stages, not all of which DFT followed.", "top_above_the_reactants_eV": {"covered": {"r²SCAN+rVV10": 1.42, "optB88-vdW": 1.07, "RPBE": 0.6}, "clean": {"rev-vdW-DF2": 0.53, "r²SCAN+rVV10": 0.49, "optB88-vdW": 0.53, "RPBE": 0.52}}, "top_above_the_free_molecule_eV": {"covered": {"rev-vdW-DF2": -0.55, "r²SCAN+rVV10": -1.2, "optB88-vdW": -0.64, "RPBE": 3.99, "range": "5.19 eV, 325% of their mean size (0.65 eV without RPBE)", "signs": "differ, but only by RPBE's"}, "clean": {"rev-vdW-DF2": -4.37, "r²SCAN+rVV10": -5.09, "optB88-vdW": -4.24, "RPBE": -1.43}}, "rates": {"about": "By transition-state theory, at kT/h over the highest in free energy of the top and the two sides, with no tunnelling, diffusion or count of equivalent paths. Where two fragments meet, a constant is per site, and is to be multiplied by both coverages. The adsorbate's atoms vibrate harmonically on a rigid slab, with imaginary modes and those under 50 cm⁻¹ raised to that, which understates the entropy of what is loosely bound. They leave out the layer's own vibrations and the entropy of its arrangements. The products apart have no energy here, so no rise to them is counted.", "°C": [200, 300, 400], "forward": {"rev-vdW-DF2_zero_point_change_to_the_top_eV": -0.12, "rev-vdW-DF2_prefactor_over_the_top_at_300_°C_per_s": "1.3e+14", "log10_rate_constant_per_s": {"rev-vdW-DF2": [1.7, 4.0, 5.6], "r²SCAN+rVV10": [0.1, 2.7, 4.5], "optB88-vdW": [3.9, 5.8, 7.1], "RPBE": [8.9, 9.9, 10.6], "range": [8.8, 7.2, 6.1], "range_without_RPBE": [3.8, 3.1, 2.6]}}, "from_the_gas": {"about": "Of an ideal gas that is trapped at every collision, and then either leaves or takes this step, on 15 sites a nm². It assumes a free way to where the path begins, which may be a ready hole in the layer, so the real chance may be orders of magnitude lower.", "collisions_per_site_and_s_at_10_Pa": [4300.0, 3900.0, 3600.0], "log10_chance_per_collision_if_the_way_in_is_free": {"rev-vdW-DF2": [-0.8, -1.6, -2.3], "r²SCAN+rVV10": [0.0, 0.0, 0.0], "optB88-vdW": [-0.2, -0.9, -1.6], "RPBE": [-49.0, -41.5, -36.2], "range": [49.0, 41.5, 36.2], "range_without_RPBE": [0.8, 1.6, 2.3]}}}, "in_rev-vdW-DF2": {"apart": {"Ir(MeCp)(chd)*": "Ir to 5 Ir; C to 1 Ir (×7)"}, "along_the_path": {"before": {"eV_against_the_top_on_the_structures_mesh": -1.26, "parting_Ir1–C27_Å": 2.12, "bonded": "Ir to 5 Ir; C to 1 Ir (×7)"}, "top": {"eV_against_the_top_on_the_structures_mesh": 0.0, "parting_Ir1–C27_Å": 3.99, "bonded": "Ir to 5 Ir; C to 1 Ir (×4)"}, "after": {"eV_against_the_top_on_the_structures_mesh": -0.2, "parting_Ir1–C27_Å": 4.81, "bonded": "Ir to 5 Ir; C to 1 Ir (×4)"}}, "at_the_top": {"bonds_to_the_slab_Å": {"Ir1–Ir(s)": [2.57, 2.59, 2.61, 2.73, 2.77], "C6–Ir(s)": [2.27], "C9–Ir(s)": [2.19], "C11–Ir(s)": [2.18], "C13–Ir(s)": [2.19]}, "own_bonds_Å": {"C2–C6": 1.5, "Ir1–C7": 2.24, "C6–C7": 1.53, "C7–C9": 1.51, "C9–C11": 1.44, "C6–C13": 1.44, "C11–C13": 1.47, "C15–C17": 1.44, "C17–C19": 1.37, "C19–C21": 1.5, "C21–H22": 1.15, "C21–C24": 1.52, "C15–C27": 1.35, "C24–C27": 1.49}, "bader_charge_e": 0.24, "bader_charges_e": {"Ir1": 0.08, "C2": 0.04, "C6": -0.06, "C7": -0.15, "C9": -0.09, "C11": -0.09, "C13": -0.09, "C15": -0.0, "C17": -0.02, "C19": -0.08, "C21": 0.04, "C24": 0.04, "C27": -0.03}, "work_function_eV": {"the_layer_alone": 6.36, "with_it": 5.22}, "wavenumbers_cm-1": "55i 72 90 93 100 118 135 136 154 159 170 204 225 250 269 303 323 385 390 405 467 498 552 557 574 614 617 681 738 740 803 814 847 850 878 906 922 938 942 952 961 965 979 988 991 1001 1051 1065 1097 1116 1149 1163 1183 1188 1192 1274 1290 1311 1312 1326 1354 1364 1372 1394 1408 1417 1431 1501 1598 2349 2812 2870 2920 2970 2979 3047 3075 3081 3089 3099 3105 3120 3133 3154", "to_the_nearest_spectators_Å": ["H5–C(l) 2.31", "H18–O(l) 2.32", "H20–C(l) 2.36"], "structure_Å": "Ir1 0.00 0.00 0.67; C2 1.71 2.77 2.49; H3 0.79 2.93 1.90; H4 1.39 2.47 3.51; H5 2.22 3.73 2.59; C6 2.55 1.68 1.90; C7 1.90 0.30 1.81; H8 1.36 0.10 2.76; C9 3.10 -0.63 1.78; H10 2.95 -1.67 2.09; C11 4.31 0.10 2.05; H12 5.20 -0.30 2.54; C13 3.97 1.53 2.09; H14 4.60 2.26 2.62; C15 -2.10 -1.28 3.80; H16 -2.32 -2.34 3.91; C17 -3.02 -0.45 3.07; H18 -4.02 -0.83 2.88; C19 -2.69 0.83 2.70; H20 -3.49 1.52 2.40; C21 -1.34 1.35 3.08; H22 -0.60 1.05 2.25; H23 -1.29 2.44 3.07; C24 -0.83 0.76 4.38; H25 0.24 1.00 4.53; H26 -1.35 1.24 5.24; C27 -1.05 -0.72 4.45; H28 -0.42 -1.33 5.09; Ir(s) 0.12 -1.38 -1.52; Ir(s) -0.46 1.34 -1.52; Ir(s) 1.97 0.42 -0.93; Ir(s) -1.98 -1.72 -0.07; Ir(s) -2.56 0.84 0.00; Ir(s) 3.71 2.15 0.01; Ir(s) 4.29 -0.49 -0.05; C(l) 4.02 4.87 1.70; O(l) -6.05 -1.37 1.90; C(l) -3.13 3.77 1.81"}}, "notes": ["On the clean face, the Ir–C distance is already 2.60 Å in the minimum before the saddle, which is past what counts as a bond. ", "In RPBE the reactant lies above the free molecule at this structure, so barriers and rates from that state mean little there."], "doubts": ["The barrier to getting through the layer from the gas has no estimate here, and may be what limits this step.", "Some of these results are doubtful; see the notes after them."], "notes_on_the_results": {"doubts": ["Ir(MeCp)(chd)* has a ring that lies on the surface, and holds its Ir by only one carbon, so it's well on the way to splitting.", "Ir(MeCp)(chd)* on the clean face has a ring that lies on the slab, and holds its Ir by only one carbon, so it's well on the way to splitting.", "In rev-vdW-DF2 1 of 4 starts of Ir(MeCp)(chd)* on the clean face didn't stay as they were. The lowest of those became Ir(chd)* + (MeCp)*, 0.50 eV above the given state, which may be short-lived."]}, "run_times": ["a search for a fragment's layers with the learned potential PET-MAD (196 atoms): 5,091 s on 16 vCPUs (AMD EPYC).", "anneals by molecular dynamics, and relaxations with a learned potential, and not DFT (148 atoms): 40 s on one shared H100.", "relaxations with a learned potential, and not DFT (148 atoms): 1 s on one shared H100.", "rev-vdW-DF2 relaxation of a slab in our DFT code, 4 runs (148 atoms): 504 to 1,521 s each on 16 vCPUs (AMD EPYC, Intel Xeon).", "rev-vdW-DF2 single point on a slab in our DFT code, with a search for lower electronic states, 4 runs (148 to 176 atoms): 121 to 1,841 s each on 16 vCPUs (AMD EPYC, Intel Xeon).", "a search for a fragment's poses with the learned potential PET-MAD (148 atoms): 3,500 s on 16 vCPUs (Intel Xeon).", "a search for a step's saddles with the learned potential PET-MAD, 2 runs (148 to 176 atoms): 4,752 to 8,298 s each on 16 vCPUs (AMD EPYC, Intel Xeon).", "a search for a fragment's poses among spectators with the learned potential PET-MAD (176 atoms): 3,000 s on 16 vCPUs (Intel Xeon).", "rev-vdW-DF2 search for a saddle and its ends in our DFT code, with the learned potential PET-MAD choosing the steps (176 atoms): 17,862 s on 16 vCPUs (Intel Xeon).", "r²SCAN+rVV10 single point on a slab in our DFT code, with a search for lower electronic states, 2 runs (148 to 176 atoms): 468 to 947 s each on 16 vCPUs (Intel Xeon).", "optB88-vdW single point on a slab in our DFT code, with a search for lower electronic states, 2 runs (148 to 176 atoms): 105 to 361 s each on 16 vCPUs (AMD EPYC, Intel Xeon).", "RPBE single point on a slab in our DFT code, with a search for lower electronic states, 2 runs (148 to 176 atoms): 102 to 114 s each on 16 vCPUs (AMD EPYC, Intel Xeon).", "rev-vdW-DF2 force constants of an adsorbate by finite differences in our DFT code, 5 runs (176 atoms): 1,311 to 4,213 s each on 16 vCPUs (AMD EPYC, Intel Xeon)."]}